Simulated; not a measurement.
{"formula": "Y5ScS6", "space_group": "C2/m", "property": "relaxed structure and formation energy", "method": {"name": "r²SCAN", "program": "dft", "known_error": "On compounds other than oxides and halides in our tests, it missed measured formation enthalpies by 0.06 eV per atom and volumes by 1.6% on average. Its competing phases and elements may have used any of our builds. Put on one zero, their energies agreed within 0.13 meV per atom in nine of ten, but about one magnetic run in fifty ended in another state."}, "notes": ["A learned potential took the relaxation's first steps, and DFT finished it. No distortion of lower symmetry was looked for, except any that an order of spins or orbitals brings, so the crystal may be unstable against one.", "The hull is built from a list of measured and predicted phases of these elements, in the same method. Most of those were relaxed by a learned potential and then loosely by DFT, which in a few left the potential's cell as it was.", "In our tests the cohesive energies of 22 transition metals missed by 0.4 eV per atom on average, and a compound carries its elements' errors in proportion.", "The states at the Fermi level are averaged over about 0.1 eV.", "A label such as Y1 counts that element's sites, in the structure's order.", "The formation energy is relative to hcp Y (ferromagnetic in r²SCAN, unlike the real metal; the moments lower that metal by about 40 meV per Y atom), hcp Sc (ferromagnetic in r²SCAN, unlike the real metal; the moments lower that metal by about 40 meV per Sc atom) and orthorhombic S₈.", "Our list of phases has no other structure of this formula, so none was compared."], "values": {"formation_energy_eV_per_atom": -2.226, "energy_above_hull_meV_per_atom": 14, "cohesive_energy_eV_per_atom": 5.76, "band_gap_eV": 0.0, "states_at_fermi_level_per_eV_per_atom": 0.46, "unenhanced_sommerfeld_coefficient_mJ_per_K2_per_mol_of_atoms": 1.09, "density_g_per_cm3": 4.59, "volume_Å3_per_atom": 20.55, "magnetic_order": "none", "dimensions_of_bonding": 3, "is_polar": false, "nearest_neighbours_Å": {"Sc–S": 2.67, "Y–S": 2.74}, "neighbours": {"Y1": "6 S (4 at 2.74 and 2 at 2.80 Å) [YS₆ octahedron, angles 87 to 93°]", "Y2": "6 S (2 at 2.74, 2 at 2.76 and 2 at 2.78 Å) [YS₆ octahedron]", "Y3": "6 S (4 at 2.74 and 2 at 2.75 Å) [YS₆ octahedron]", "Sc": "6 S (4 at 2.67 and 2 at 2.68 Å) [ScS₆ octahedron]", "S1": "1 Sc at 2.68 Å and 5 Y (2 at 2.75, 2 at 2.76 and 1 at 2.80 Å)", "S2": "1 Sc at 2.67 Å and 5 Y (4 at 2.74 and 1 at 2.78 Å)"}, "shortest_distances_of_other_pairs_Å": {"Y–Y": 3.83, "Y–Sc": 3.87}, "lowest_mixture_of_other_formulas": [{"formula": "YS", "space_group": "Fm-3m", "share_of_atoms": 0.833, "formation_energy_eV_per_atom": -2.264, "structure_is_from": "the Materials Project"}, {"formula": "ScS", "space_group": "P6_3/mmc", "share_of_atoms": 0.167, "formation_energy_eV_per_atom": -2.123, "structure_is_by_analogy": true}], "energy_above_that_mixture_meV_per_atom": 14}, "structure": {"cell": {"a": 6.706, "b": 11.611, "c": 6.718, "beta": 109.49}, "sites": [["Y", "2a", 0, 0, 0], ["Y", "4g", 0, 0.3301, 0], ["Y", "4h", 0, 0.1667, 0.5], ["Sc", "2d", 0, 0.5, 0.5], ["S", "4i", 0.2575, 0, 0.7465], ["S", "8j", 0.2434, 0.3378, 0.7436]], "relaxed_in": "r²SCAN", "before_relaxation": {"source": "a calculated one from the Alexandria database", "space_group": "C2/m", "cell": {"a": 6.726, "b": 11.668, "c": 6.721, "beta": 109.61}, "sites": [["Y", "2a", 0, 0, 0], ["Y", "4g", 0, 0.3296, 0], ["Y", "4h", 0, 0.1669, 0.5], ["Sc", "2d", 0, 0.5, 0.5], ["S", "4i", 0.2583, 0, 0.7465], ["S", "8j", 0.2429, 0.338, 0.7433]]}}, "notes_on_the_results": {"notes": ["Through their 6 S, Y1 and Y2 each share edges with 10 Y and 2 Sc, and corners with 4 Y (Y–S–Y 176 to 177°) and 2 Sc. Through its 6 S, Y3 shares edges with 9 Y and 3 Sc, and corners with 6 Y (Y–S–Y 176 to 177°). Through its 6 S, Sc shares edges with 12 Y, and corners with 6 Y.", "The relaxed crystal is itself among the listed phases, one from Alexandria.", "No lower state came from starting with parallel or opposed spins."]}, "run_times": {"relaxation_and_ground_state": ["The learned potential PET-MAD, first guess at the structure, which DFT may not use (12 atoms): 10 s on 4 vCPUs (Intel Xeon).", "r²SCAN single point, 5 runs (12 atoms): from 12 s (180 k-points, light settings) to 16 s (160 k-points, light settings) on 4 vCPUs (AMD EPYC), summing to 74 s.", "r²SCAN single point, 8 runs: from 8 s (12 atoms, 135 k-points, spin-polarised, light settings) to 20 s (24 atoms, 80 k-points, spin-polarised, light settings) on 16 vCPUs (AMD EPYC), summing to 1.8 min.", "r²SCAN relaxation, 2 runs (12 atoms, 4 steps): 10 s (180 k-points) and 21 s (420 k-points) on 16 vCPUs.", "r²SCAN single point with band energies (12 atoms, 192 k-points, bands at 272 k-points): 18 s on 16 vCPUs (AMD EPYC).", "Together these used 47 vCPU-minutes."]}}